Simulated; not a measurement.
{"formula": "HfIr2Pd", "space_group": "P4/mmm", "property": "plasma frequency and Fermi velocity", "method": {"name": "r²SCAN", "program": "The DFT code and BoltzTraP2 26.3.1", "known_error": "In our tests on 28 metals, its plasma frequencies missed the measured ones by 13% in the median and were mostly too high, most of all in the magnets Fe and FeSn, at 1.7 and 2.6 times the measured."}, "notes": ["BoltzTraP2 interpolated the bands from 294 irreducible k-points. The sums over the Fermi surface are at 300 K, without spin–orbit coupling. The plasma frequency is Drude's, unscreened. All electrons are taken to have one mean free path λ, which isn't calculated. Correlations that make electrons heavier are left out."], "structure": {"cell": {"a": 3.979, "c": 3.898}, "sites": [["Hf", "1a", 0, 0, 0], ["Ir", "2e", 0, 0.5, 0.5], ["Pd", "1c", 0.5, 0.5, 0]], "relaxed_in": "r²SCAN", "starting_structure": "a calculated one from the Alexandria database"}, "values": {"plasma_frequency_eV": 5.48, "rms_fermi_velocity_1e5_m_per_s": 5.64, "resistivity_times_mean_free_path_1e-16_ohm_m2": 9.74, "lowest_plasma_frequency_eV": 4.81, "highest_plasma_frequency_eV": 5.79, "resistivity_times_mean_free_path_along_best_axis_1e-16_ohm_m2": 8.88, "resistivity_times_mean_free_path_along_worst_axis_1e-16_ohm_m2": 12.1}, "ground_state": {"method": "r²SCAN", "program": "dft", "energy_above_hull_meV_per_atom": 85, "magnetic_order": "none"}, "notes_on_the_results": {"notes": ["The plasma frequency is 5.79 eV in the ab plane and 4.81 along c, with a root mean square of 5.48. On their own k-mesh, these sums have 0.56 states per eV and atom at the Fermi level.", "The resistivity times λ is 8.88 × 10⁻¹⁶ Ω m² in the ab plane and 12.1 along c, with a harmonic mean of 9.74."]}, "run_times": {"this_property": ["r²SCAN single point with band energies, 3 runs (4 atoms, 686 k-points): from 12 s (bands at 120 k-points) to 18 s (bands at 320 k-points) on 4 vCPUs (AMD EPYC), summing to 42 s.", "BoltzTraP2, band interpolation and Boltzmann transport, 2 runs (4 atoms, 5 bands): 8 s (120 irreducible k-points) and 10 s (294 irreducible k-points) on 4 vCPUs (AMD EPYC).", "Together these used 4.0 vCPU-minutes."]}}